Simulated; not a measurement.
{"formula": "Ag3VSe3S", "space_group": "R3m", "property": "point defect", "of": {"defect": "Fe on V's site"}, "method": {"name": "DD-RSH-CAM supercell at one k-point, with the atoms held where r²SCAN+rVV10 left them after a search in PBEsol, and corrected for its size", "program": "VASP 6.6.1, with our DFT code for the band gap and the permittivities, and pydefect 0.10.1 for the correction", "known_error": "Only four levels of V to Ni in semiconductors were checked, which were 0.5 eV from measured ones on average and up to 1.2."}, "notes": ["Charges from +1 to −3 were calculated, in a supercell of 48 atoms whose images lie 10.3 Å apart. There, at one mean-value k-point, away from Γ, VASP relaxed 24 defect structures with PBEsol, and then, with r²SCAN+rVV10, the best at each charge that the defect held. A relaxation stops, often at its first step in the second functional, once it is predicted to gain under 4 meV more in the first or 8 meV in the second, and that gain is counted. One that runs out of steps may have up to 50 meV left. The size correction (after Kumagai and Oba) uses a static permittivity of 6.5 to 6.9 by axis.", "Only the nearest neighbours are listed, so longer bonds may be left out.", "The remaining notes are on the crystal's structure and ground state.", "r²SCAN+rVV10 puts Cu's and Ag's filled d levels too high, so such a compound's gap is typically 0.6 to 1.1 eV too narrow, and can close."], "caution": "Some of these results are doubtful; see the notes after them.", "structure": {"cell": {"a": 8.378, "c": 10.852}, "sites": [["Ag", "9b", 0.1674, 0.8326, 0], ["V", "3a", 0, 0, 0.1655], ["Se", "9b", 0.1562, 0.8438, 0.2374], ["S", "3a", 0, 0, 0.9614]], "relaxed_in": "r²SCAN+rVV10", "starting_structure": "a calculated one from the Open Quantum Materials Database"}, "values": {"host_band_gap_eV": 2.26, "stable_charges": null, "transition_levels": [{"charges": "0/-1", "above_valence_band_eV": null, "below_conduction_band_eV": null}, {"charges": "-1/-2", "above_valence_band_eV": null, "below_conduction_band_eV": null}]}, "ground_state": {"method": "r²SCAN+rVV10", "program": "our DFT code", "energy_above_hull_meV_per_atom": 92, "magnetic_order": "none"}, "notes_on_the_results": {"notes": ["VASP then ran DD-RSH-CAM on three of the defect's structures and on the perfect cell, with the atoms held. Those are the states that were stable in r²SCAN or might become so, with any other spin that lay lowest in PBEsol but that neither of the two could hold, and the hybrid hasn't tested any other charge. The valence-band top is the perfect cell's highest level, moved by r²SCAN's step from its k-point to the true top, and the gap of 2.3 eV is DD-RSH-CAM's by our DFT code. DD-RSH-CAM's share of exact exchange falls from 100% at short range to 16% at long range, which is the inverse of the crystal's electronic permittivity, and is half way between at 0.4 Å. Where a band edge is made of d levels whose shell isn't full, DD-RSH-CAM's gap can be far too wide: by 1 to 3 eV in the monoxides from MnO to NiO (Liu et al., 2020, J. Phys.: Condens. Matter 32, 015502). In our tests it is 0.7 eV too wide in TiO₂, whose shell is empty, and in LiCoO₂, whose cobalt has no moment, it is 6.5 eV where HSE06 gives 4.2.", "As the Fermi level rises through the gap, the defect's charge seems to go from 0 to −1, then −2. (0/−1) isn't settled, and came out 0.52 eV above the valence-band top and 1.73 eV below the conduction-band bottom. (−1/−2) isn't settled, and came out 1.06 eV above the valence-band top and 1.20 eV below the conduction-band bottom. No positive state was found to be stable in the gap.", "Counting from the valence-band top, the study from r²SCAN+rVV10's energies, in HSE06's gap of 1.5 eV, has (0/−1) at 0.47 eV; (−1/−2) at 1.11 eV. That puts (0/−1) 1.08 eV and (−1/−2) 0.44 eV below HSE06's conduction-band bottom.", "At a charge of −2, with five unpaired electrons and 30% of the atoms' spin on one Fe, it has 1 S at 2.33 Å and 3 Se at 2.56 Å, where V had 1 S at 2.21 Å and 3 Se at 2.40 Å. At a charge of −1, with four unpaired electrons and 31% of the atoms' spin on one Fe, it has 1 S at 2.28 Å and 3 Se at 2.50 Å, where V had 1 S at 2.21 Å and 3 Se at 2.40 Å. At a charge of 0, with three unpaired electrons, it has 1 S at 2.25 Å and 3 Se at 2.45 Å, where V had 1 S at 2.21 Å and 3 Se at 2.40 Å.", "At a charge of 0, DD-RSH-CAM leaves a force of 1.5 eV/Å, net of any in the perfect cell, on an atom, so that state might gain up to some tenths of an eV by relaxing.", "At a charge of −2 at least one starting structure didn't settle, or rearranged the whole cell, and is left out. Where Fe has a partly filled d or f shell, its levels are less sure, since its structures and spins come from semilocal functionals, and a hybrid too can misplace such a shell. At a charge of 0, −1 and −2 the host's own atoms have taken moments in the hybrid, which the runs without spin lack. That can make it far too stable, so these levels and energies can't be trusted."]}, "run_times": {"this_property": ["Our DFT code, r²SCAN DFPT permittivity and Born charges with their ground state (8 atoms, 108 k-points, further k-points of its own for the field's response): 18 s on 16 vCPUs (AMD EPYC).", "Our DFT code, RPA@r²SCAN dielectric matrix at one q-point with its ground state (8 atoms, 4 k-points, 917 empty bands, 150 eV screening cutoff): 10 s on 16 vCPUs (AMD EPYC).", "Our DFT code, DD-RSH-CAM single point (8 atoms, 80 k-points): 47 s on 16 vCPUs (AMD EPYC).", "Our DFT code, DD-RSH-CAM's screened stand-in single point with band energies (8 atoms, 80 k-points, bands at 3 k-points): 77 s on 16 vCPUs (AMD EPYC).", "Our DFT code, r²SCAN single point, 2 runs (8 atoms): 10 s (54 k-points) and 15 s (196 k-points) on 4 vCPUs (AMD EPYC).", "Our DFT code, r²SCAN single point with band energies, 3 runs (8 atoms, 108 k-points): from 9 s (bands at 8 k-points) to 44 s (bands at 26 k-points) on 4 vCPUs, summing to 85 s.", "Our DFT code, HSE06 single point with band energies (8 atoms, 80 k-points, bands at 3 k-points): 2.4 min on 16 vCPUs (Intel Xeon).", "Our DFT code, r²SCAN single point with band energies (8 atoms, 108 k-points, bands at 4 k-points): 11 s on 4 vCPUs (Intel Xeon).", "Our DFT code, r²SCAN DFPT Γ-point phonons, permittivity and Born charges with their ground state (8 atoms, 108 k-points, further k-points of its own for the field's response): 53 s on 16 vCPUs (Intel Xeon).", "pydefect, finite-size charge corrections, 25 runs: 2 to 3 s each on 4 vCPUs, summing to 56 s.", "Its runs, timed or not, include those on the perfect crystal, and the semilocal search for the defect's structures."]}}